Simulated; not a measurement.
{"formula": "SrN", "space_group": "C2/m", "property": "pair of antisites", "of": {"defect": "N and Sr on each other's sites", "ends_as": "another defect, in which an exchanged atom lies far from the site that it was given", "charge": 0}, "method": {"name": "r²SCAN supercell, relaxed in a fixed cell", "program": "dft", "known_error": "It wasn't checked against measurement; in our tests larger cells changed it by up to 0.52 eV, and may change it by more where the two atoms aren't neighbours or leave their sites."}, "notes": ["Two nearby atoms of unlike elements, from among N and Sr, were exchanged in an antiferromagnetic supercell of 64 atoms that repeats every 10.8 Å, and all atoms were relaxed in the fixed cell.", "Only the neutral defect was calculated, though in a crystal with a gap a charged one may cost less.", "An element's sites are numbered in the order in which the structure lists them.", "The remaining notes are on the crystal's structure and ground state.", "r²SCAN can choose the wrong magnetic order, or give one to a crystal that really has none."], "caution": "The crystal's structure or ground state is in some doubt; see the notes after the results.", "values": {"energy_to_exchange_two_nearby_atoms_eV": 6.02}, "structure": {"cell": {"a": 13.492, "b": 3.79, "c": 6.705, "beta": 94.38}, "sites": [["Sr", "4i", 0.144, 0, 0.4115], ["Sr", "4i", 0.346, 0, 0.1121], ["N", "4i", 0.2545, 0, 0.7516], ["N", "4i", 0.4781, 0, 0.4156]], "relaxed_in": "r²SCAN", "starting_structure": "a measured one from the Crystallography Open Database"}, "ground_state": {"method": "r²SCAN", "program": "dft", "energy_above_hull_meV_per_atom": 0, "magnetic_order": "antiferromagnetic"}, "notes_on_the_results": {"notes": ["The cheapest pair that stays exchanged is N2–Sr1 (5.14 Å), whose exchange takes 6.02 eV.", "The exchanged Sr ends 1.9 Å and the exchanged N ends 1.9 Å from the site that it was given, so the energy is that of what the swap turns into, and not of a plain pair of antisites. The distances that shorten by 0.4 Å or more, to under 3.6 Å, are 1 Sr–Sr from 4.60 to 3.25 Å, 1 Sr–Sr from 3.71 to 3.30 Å, 1 N–N from 2.63 to 1.24 Å, 3 N–Sr from 3.75 to 2.60 Å, 1 N–Sr from 3.56 to 2.61 Å, 1 N–Sr from 3.71 to 2.76 Å and 2 more, which may include new bonds. In all, 1 N and 1 Sr move by 1.9 Å.", "The crystal's gap in r²SCAN is 0.57 eV, and the swap leaves 2.0 electrons in it, about 0.2 eV above the valence band.", "A learned potential (PET-OMat) gave DFT its first guesses. It also pushed the atoms around this pair to look for other minima, and the lowest that it reached in that way went back in DFT. Also relaxed: N2–Sr2 (3.81 Å), 0.36 eV higher; N1–Sr1 (4.61 Å) from its first guess, 0.38 eV higher; N1–Sr1 (4.61 Å) from a pushed guess, 0.44 eV higher. N1–Sr2 (2.63 Å), N1–Sr2 (2.54 Å), N1–Sr1 (2.62 Å), N2–Sr1 (2.93 Å), N2–Sr2 (2.60 Å) and N2–Sr1 (2.82 Å) don't count, since on relaxing one of the two atoms goes back to its own site. But the exchange of N2–Sr1 (2.93 Å) then leaves another defect, with an atom of N 0.7 Å from the nearest N site. That takes only about 1.6 eV, on the relaxation's k-points and with no further check, so the crystal may disorder more easily than its swap suggests. Further pairs were relaxed only with that potential, which puts N1–Sr2 (4.55 Å) higher, though it can misrank them, but can't rule out N1–Sr2 (4.61 Å), N1–Sr1 (4.78 Å) and N2–Sr1 (4.50 Å). The relaxation kept any symmetry that the pair has, which may be all that stops its atoms from going back.", "The remaining notes are on the crystal's structure and ground state.", "Where a spin is spread over several atoms, as here, the gap in r²SCAN was typically about half of HSE06's in our tests."]}, "run_times": {"this_property": ["The learned potential PET-OMat, relaxations of a supercell with an antisite pair, 2 runs (64 atoms): 48 s (6 defect positions) and 2.0 min (7 defect positions) on 16 vCPUs (AMD EPYC).", "r²SCAN relaxation in a fixed cell, 12 runs (64 atoms, 8 k-points, spin-polarised): from 1.9 min (7 steps) to 11 min (30 steps) on 16 vCPUs (Intel Xeon), summing to 69 min.", "r²SCAN single point, 11 runs (spin-polarised): from 11 s (16 atoms, 32 k-points) to 11 min (64 atoms, 36 k-points) on 16 vCPUs, summing to 29 min.", "Together these used 27 vCPU-hours.", "Its runs, timed or not, include those on the perfect crystal."]}}